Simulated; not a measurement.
{"series": "MoOF3*, on the clean faces of conductors", "what_changes": "the face", "about": "These values are gathered from the members' own records, and the series may have further members that aren't given here. A pair of members is compared in the methods that have both. The methods disagree on it if two put it in opposite orders, each by more than any stated margin, and it's otherwise too close to tell if one is within that margin. Signs are counted likewise. A percentage is null where the mean size is within the margin. Agreement between methods doesn't show that they're right.", "quantities": [{"quantity": "the energy of MoOF3(g) → MoOF3*, in eV", "methods_and_checks": ["Plane-wave PAW DFT. rev-vdW-DF2 made the structures and vibrations, from starts that learned potentials proposed, and r²SCAN+rVV10, optB88-vdW and RPBE are single points on those structures. optB88-vdW is close kin to rev-vdW-DF2, so their agreement shows little, and RPBE has no dispersion, so it binds large fragments too weakly. A star marks what is adsorbed. Each fragment is alone in its cell on a clean face, where a film that grows is crowded and rough. Energies are electronic, with no zero-point energy unless they say so. Against 9 binding energies of H, O and small molecules on Ru, Rh and Ir, derived from measurements, the mean absolute error was 0.33 eV (29% of the mean size) in rev-vdW-DF2, 0.49 (43%) in r²SCAN+rVV10, 0.33 (29%) in optB88-vdW and 0.29 (25%) in RPBE. In rev-vdW-DF2, all of them were too strong. RPBE's error is mostly that of NH₃ and two alkanes, which it binds too weakly or not at all. In rev-vdW-DF2, 7 differences between them of over 0.2 eV (0.61 on average) were 25% off, and 100% had the right sign. So rev-vdW-DF2 missed our pass mark (0.2 eV and 25%, with differences under 50% off and 85% right in sign). Trends between faces are barely tested. No measured case had a halogen, a precursor or a large ligand, or was on Mo or a compound. In all 26 whole reactions that were checked against tabulated enthalpies (of metal halides, carbonyls and RuO₄), all four methods put the way from the gaseous precursor to the film too far uphill, by a mean 1.6 to 1.9 eV a molecule (47% to 57% of the mean size). Their spread doesn't show this error, and how it's shared among the steps is unknown."], "members": [{"member": "Mo(110)", "rev-vdW-DF2": -4.23, "r²SCAN+rVV10": -4.56, "optB88-vdW": -4.27, "RPBE": -2.89}, {"member": "Mo(111)", "note": "In DFT 3 of its 5 starts didn't stay whole, and the lowest of those became MoOF2* + F*, so this minimum may be a high and short-lived one, whose energy is no guide to how strongly the face binds it.", "rev-vdW-DF2": -5.64, "r²SCAN+rVV10": -6.23, "optB88-vdW": -5.6, "RPBE": -4.08}, {"member": "Mo(321)", "rev-vdW-DF2": -5.32, "r²SCAN+rVV10": -5.85, "optB88-vdW": -5.31, "RPBE": -3.53}], "agreement": {"margin": 0.05, "all methods but RPBE": {"on_each_member's_sign": {"agree": 3, "disagree": 0}, "on_each_pair's_order": {"agree": 3, "disagree": 0}}, "all methods": {"on_each_member's_sign": {"agree": 3, "disagree": 0}, "on_each_pair's_order": {"agree": 3, "disagree": 0}}, "r²SCAN+rVV10 against rev-vdW-DF2": {"on_each_member's_sign": {"agree": 3, "disagree": 0}, "on_each_pair's_order": {"agree": 3, "disagree": 0}, "mean_difference": -0.483, "mean_absolute_difference_as_percent_of_the_mean_size": 9.5, "mean_absolute_difference_in_changes_between_members_as_percent_of_their_mean_size": 18.4}, "optB88-vdW against rev-vdW-DF2": {"on_each_member's_sign": {"agree": 3, "disagree": 0}, "on_each_pair's_order": {"agree": 3, "disagree": 0}, "mean_difference": 0.00333, "mean_absolute_difference_as_percent_of_the_mean_size": 0.6, "mean_absolute_difference_in_changes_between_members_as_percent_of_their_mean_size": 5.7}, "RPBE against rev-vdW-DF2": {"on_each_member's_sign": {"agree": 3, "disagree": 0}, "on_each_pair's_order": {"agree": 3, "disagree": 0}, "mean_difference": 1.56, "mean_absolute_difference_as_percent_of_the_mean_size": 30.9, "mean_absolute_difference_in_changes_between_members_as_percent_of_their_mean_size": 31.9}}}]}